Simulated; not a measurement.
{"formula": "C13H7Cl2FO2", "space_group": "P2_1", "property": "band gap", "method": {"name": "HSE06, without phonons or spin–orbit coupling, but for the values that name the coupling", "program": "dft", "known_error": ""}, "notes": ["Coordinates of k are in the reciprocal axes of the conventional cell."], "values": {"band_gap_eV": 3.68, "gap_type": "direct", "valence_top_at": "zone-boundary point k = (0.5, 0, −0.5)", "conduction_bottom_at": "zone-boundary point k = (0.5, 0, −0.5)", "least_direct_gap_eV": 3.68, "band_gap_with_spin_orbit_eV": 3.68}, "structure": {"cell": {"a": 12.045, "b": 3.777, "c": 12.661, "beta": 104.29}, "sites": [["C", "2a", 0.0591, 0, 0.2862], ["C", "2a", 0.1097, 0.665, 0.1284], ["C", "2a", 0.1349, 0.4736, 0.6063], ["C", "2a", 0.1364, 0.5505, 0.7137], ["C", "2a", 0.1397, 0.855, 0.226], ["C", "2a", 0.189, 0.5649, 0.0716], ["C", "2a", 0.2267, 0.5809, 0.5659], ["C", "2a", 0.2267, 0.7302, 0.7812], ["C", "2a", 0.2563, 0.9291, 0.2679], ["C", "2a", 0.3031, 0.6483, 0.116], ["C", "2a", 0.3179, 0.7573, 0.6339], ["C", "2a", 0.3194, 0.8335, 0.7414], ["C", "2a", 0.3384, 0.8271, 0.2147], ["H", "2a", 0.0651, 0.3269, 0.5547], ["H", "2a", 0.1612, 0.4186, -0.0038], ["H", "2a", 0.2271, 0.5216, 0.4825], ["H", "2a", 0.2243, 0.7907, 0.8642], ["H", "2a", 0.2812, 0.0739, 0.344], ["H", "2a", 0.3904, 0.9758, 0.793], ["H", "2a", 0.428, 0.887, 0.2487], ["O", "2a", 0.0516, 0.4254, 0.762], ["O", "2a", 0.089, 0.1784, 0.3674], ["Cl", "2a", 0.4036, 0.515, 0.0474], ["Cl", "2a", 0.432, 0.8909, 0.5816], ["F", "2a", -0.0011, 0.0643, 0.9139]], "relaxed_in": "r²SCAN+rVV10", "starting_structure": "a measured one from the Crystallography Open Database"}, "ground_state": {"method": "r²SCAN+rVV10", "program": "dft", "energy_above_hull_meV_per_atom": 281, "band_gap_eV": 2.93, "magnetic_order": "none"}, "notes_on_the_results": {"notes": ["The valence bands are as high at the zone-boundary point k = (0.5, 0, 0), to within 0.01 eV.", "Spin–orbit coupling doesn't change the gap in r²SCAN on this structure, and so is taken not to change HSE06's.", "The remaining notes are on the crystal's structure and ground state.", "Its volume ends 5% smaller than in the measured structure from which it began. The calculation leaves out thermal and zero-point expansion."]}, "run_times": {"this_property": ["HSE06 single point with band energies (50 atoms, 18 k-points, bands at 6 k-points): 67 s on 16 vCPUs (Intel Xeon).", "r²SCAN single point, 2 runs (50 atoms): 13 s (72 k-points) and 16 s (18 k-points) on 16 vCPUs.", "r²SCAN single point with band energies, 2 runs (50 atoms, 18 k-points): 26 s (bands at 73 k-points) and 28 s (bands at 23 k-points) on 16 vCPUs.", "r²SCAN+SOC single point with band energies (50 atoms, 18 k-points, with a search for the band edges over many further k-points): 1.7 min on 16 vCPUs (AMD EPYC).", "Together these used 67 vCPU-minutes.", "Of these, the runs added for a study of the band edges with spin–orbit coupling (methods run: r²SCAN, r²SCAN+SOC) used 49 vCPU-minutes.", "A calculation may also rest on runs that weren't added for it."]}}